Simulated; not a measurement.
{"formula": "K2O", "space_group": "Fm-3m", "property": "lattice thermal conductivity", "of": {"temperature_K": 600}, "method": {"name": "the phonons' Boltzmann equation with three-phonon, four-phonon and isotope scattering, and wave-like tunnelling between branches, on forces from r²SCAN", "program": "The DFT code, phono3py 4.13 and FourPhonon 1.3, with our own scripts for the force constants", "known_error": "In our tests near 300 K, some in PBEsol, crystals that were too anharmonic for this method or had imaginary modes came out at 0.3 to 4 times the measured value."}, "notes": ["Wavevectors q are in the reciprocal axes of the conventional cell.", "The remaining notes are on the crystal's structure and ground state.", "The gap in r²SCAN is typically 20 to 30% too narrow, by our tests."], "caution": "Some of these results are doubtful; see the notes after them.", "structure": {"cell": {"a": 6.363}, "sites": [["K", "8c", 0.25, 0.25, 0.25], ["O", "4a", 0, 0, 0]], "relaxed_in": "r²SCAN", "starting_structure": "a measured one from the Crystallography Open Database"}, "values": {"conductivity_W_per_m_K": null}, "ground_state": {"method": "r²SCAN", "program": "dft", "energy_above_hull_meV_per_atom": 0, "magnetic_order": "none"}, "notes_on_the_results": {"notes": ["The conductivity isn't settled, since in displacements as large as thermal motion's at 600 K the cubic forces are 34.5% of the harmonic ones, and we trust force constants of the lattice at rest only up to 30%. The fitted force constants give no imaginary phonon.", "Its phonons' widths are on average 17.8% of their frequencies, counting none as over 100%, where we trust this perturbation theory only up to 8%. The solution itself came to 1.85 W/(m K), as a mean over directions. That and the figures below may be far off, and count as no values. In our tests, crystals that were too anharmonic mostly came out at 0.4 to 0.9 times their measured conductivities, but CuI at 4 times. The force constants were fitted to the forces in 70 randomly displaced supercells, with Born charges found by perturbation theory with r²SCAN.", "The heat capacity is 1.90 MJ/(m³ K). In displacements as large as classical thermal motion's, the cubic forces are 35% of the harmonic ones. The strongest bonds set that figure, which says little of a loosely held atom. Over all the modes, most of which carry little heat, the phonons' widths are on average 17.8% of their frequencies. Four-phonon collisions make 27% of the scattering of those that carry the heat.", "Half of the heat is carried by phonons below 76 cm⁻¹, and nine tenths below 160, in a spectrum that reaches 353. Half is carried by free paths of over 4.1 nm, in modes that hold 3.3% of the heat capacity. Half is carried by phonons that are faster than 2.9 km/s, and half by those that live longer than 1.3 ps. These medians follow whichever modes still carry the heat, so more scattering can raise them.", "By frequency, in steps of 20 cm⁻¹ from zero, the shares of the heat are 6, 17, 15, 14, 17, 11, 5, 5, 4 and 2%, with 3% above 200. By branch, counted from the lowest at each wavevector, the first 6 carry 19, 34, 29, 7, 4 and 4%, and the other 3 together 3%.", "These are the 8 modes with the largest shares of the heat on this mesh of 4,913 wavevectors, each with its number of equivalent wavevectors, its frequency, speed and lifetime, and their joint share: branch 3 at q = (1/17, 1/17, 1/17), ×8, 23 cm⁻¹, 4.3 km/s, 13 ps, 3.1%; branch 3 at q = (3/17, 1/17, 1/17), ×24, 50 cm⁻¹, 5.0 km/s, 3.6 ps, 2.3%; branch 1 at q = (1/17, 1/17, 1/17), ×8, 16 cm⁻¹, 2.9 km/s, 22 ps, 2.3%; branch 2 at q = (1/17, 1/17, 1/17), ×8, 16 cm⁻¹, 2.9 km/s, 22 ps, 2.3%; branch 3 at q = (2/17, 0, 0), ×6, 32 cm⁻¹, 5.2 km/s, 9.1 ps, 2.2%; branch 2 at q = (5/17, 3/17, 1/17), ×48, 53 cm⁻¹, 3.5 km/s, 3.0 ps, 1.6%; branch 2 at q = (3/17, 1/17, 1/17), ×24, 26 cm⁻¹, 3.1 km/s, 6.2 ps, 1.6%; branch 2 at q = (3/17, 3/17, 1/17), ×24, 43 cm⁻¹, 3.2 km/s, 6.2 ps, 1.4%. The modes nearest Γ also stand for the longer waves that the mesh misses, so their shares, and those of the lowest frequencies, depend on the mesh. The four-phonon rates are sampled at random, so the lifetime and share of a mode that is scattered mostly that way can be far off.", "It would be 32% higher without four-phonon scattering, the same with one isotope of each element, and the same by relaxation times, which treat every collision as resisting the flow. Tunnelling between modes gives 17% of it, or 0.32 W/(m K), which is left out of the shares of the heat above. Our own correction for the longest sound waves, which phono3py's mesh samples poorly, gives 5% of the conductivity. In grains of 100 nm, whose walls scatter every phonon, it is 1.70 W/(m K), or 92% as much. That includes 0.32 W/(m K) of tunnelling, which was calculated again with the walls' scattering added to the modes' widths. Of the heat in those grains, tunnelling aside, half is carried below 82 cm⁻¹ and nine tenths below 162, and the lowest three branches carry 81%. Tunnelling isn't calculated again for the mean values without four-phonon scattering and with one isotope of each element, but is held at 0.32 W/(m K).", "By the fitted force constants, the lowest optical mode at Γ is 157 cm⁻¹, with 100% of its kinetic energy on K; and the lowest mode of the waves that double the cell, at X, is 62 cm⁻¹, moving the atoms mostly along the wavevector, with 100% of its kinetic energy on K. A mode can be low because its atoms are heavy, so these shares needn't show which atom is held most loosely.", "At 600 K its phonons are strongly damped. Heat then also shifts their frequencies, which is left out, and can change the value by a third or more.", "A separate calculation of its harmonic spectrum, by frozen waves, found no imaginary mode at its own wavevectors."]}, "run_times": {"this_property": ["Drawing of randomly displaced supercells: 1 s on 4 vCPUs (Intel Xeon).", "r²SCAN single point, 73 runs: from 4 s (18 atoms, 6 k-points) to 35 s (30 atoms, 12 k-points) on 4 vCPUs, summing to 13 min.", "r²SCAN single point (30 atoms, 2×2×2 k-mesh): 7 s on 16 vCPUs (AMD EPYC).", "r²SCAN DFPT permittivity and Born charges with their ground state (3 atoms, 6×6×6 k-mesh, further k-points of its own for the field's response): 6 s on 4 vCPUs (Intel Xeon Platinum 8175M).", "phono3py and FourPhonon, phonon Boltzmann transport with three-phonon scattering and randomly sampled four-phonon processes, after a fit of force constants to given forces (3 atoms, 4,913 three-phonon q-points): 2.2 min on 16 vCPUs (AMD EPYC).", "Together these used 90 vCPU-minutes."]}}